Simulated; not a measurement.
{"formula": "MgRh5Zn4", "space_group": "P4/mmm", "property": "Bader charges", "method": {"name": "r²SCAN, with Bader's analysis of the density", "program": "our DFT code", "known_error": "In our tests on over 100 crystals, our DFT code's and VASP's mean charges of an element differed by 0.01 e in the median, and by about 0.3 e at most, in perchlorates, where our DFT code's match a calculation with all the electrons."}, "notes": ["Sites are numbered by element in the order of the structure's list, and are given only where an element's atoms differ by 0.05 e or more.", "A Bader charge is not an oxidation state: in a salt it's usually smaller, and in an alloy it also counts how the atoms share the space.", "Our own script averages the atoms' charges, and gives any maximum of the density on a bond between two like atoms of a non-metal or metalloid to those atoms.", "Electrons between the atoms, as in an electride, count as an atom's unless the density has a maximum there."], "structure": {"cell": {"a": 3.009, "c": 15.001}, "sites": [["Mg", "1a", 0, 0, 0], ["Rh", "1d", 0.5, 0.5, 0.5], ["Rh", "2h", 0.5, 0.5, 0.1072], ["Rh", "2h", 0.5, 0.5, 0.3029], ["Zn", "2g", 0, 0, 0.2043], ["Zn", "2g", 0, 0, 0.4015]], "relaxed_in": "r²SCAN", "starting_structure": "a calculated one from the Alexandria database"}, "values": {"mean_charges_e": {"Mg": 1.59, "Rh": -0.68, "Zn": 0.46}, "charges_of_unlike_sites_e": {"Rh1": -0.47, "Rh2": -1.01, "Rh3": -0.46}, "mean_basin_volumes_Å3": {"Mg": 5.0, "Rh": 17.7, "Zn": 10.5}}, "ground_state": {"method": "r²SCAN", "program": "our DFT code", "energy_above_hull_meV_per_atom": 5, "magnetic_order": "none"}, "run_times": {"this_property": ["Our DFT code, r²SCAN single point with Bader charges (10 atoms, 676 k-points): 24 s on 4 vCPUs (AMD EPYC)."]}}